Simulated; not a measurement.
{"formula": "Gd2Si4CN6", "space_group": "P2_1/c", "property": "altermagnetism and spin splitting", "method": {"name": "r²SCAN", "program": "dft", "known_error": "Its classing of a given order agreed with a second analysis for all 137 antiferromagnets in our tests, so it is as sure as the calculated order and structure."}, "notes": ["These values belong to the calculated collinear order, which may well not be the real one, and another order would have others.", "The remaining notes are on the crystal's structure and ground state.", "The gap in r²SCAN is typically 20 to 30% too narrow, by our tests.", "r²SCAN can choose the wrong magnetic order, or give one to a crystal that really has none."], "caution": "The crystal's structure or ground state is in some doubt; see the notes after the results.", "values": {"is_altermagnet": false, "largest_spin_moment_within_a_sphere_μB": 6.88, "best_other_order_less_best_altermagnet_meV_per_magnetic_atom": -0.6}, "structure": {"cell": {"a": 5.953, "b": 9.961, "c": 11.951, "beta": 119.62}, "sites": [["Gd", "4e", 0.1612, 0.0882, 0.4212], ["Gd", "4e", 0.1665, 0.0615, 0.9032], ["Si", "4e", 0.1749, 0.2298, 0.6604], ["Si", "4e", 0.3038, 0.7096, 0.8243], ["Si", "4e", 0.3367, 0.7091, 0.5785], ["Si", "4e", 0.4908, 0.5196, 0.2471], ["C", "4e", 0.4767, 0.7076, 0.2441], ["N", "4e", 0.0019, 0.2064, 0.0043], ["N", "4e", 0.0134, 0.2355, 0.2449], ["N", "4e", 0.1971, 0.0565, 0.6395], ["N", "4e", 0.2742, 0.5387, 0.7862], ["N", "4e", 0.439, 0.542, 0.6036], ["N", "4e", 0.4649, 0.7257, 0.989]], "relaxed_in": "r²SCAN", "starting_structure": "a calculated one from the Materials Project"}, "ground_state": {"method": "r²SCAN", "program": "dft", "energy_above_hull_meV_per_atom": 0, "magnetic_order": "antiferromagnetic", "kind_of_order_is_decided_in_this_method": false}, "notes_on_the_results": {"notes": ["In the calculated order, spins are opposed in all of the Gd1–Gd2 pairs at 3.50 Å and in all of the Gd2–Gd2 pairs at 3.68 Å. An element's sites are numbered as they come in the structure. The real crystal's pattern can be another.", "It isn't an altermagnet, since an inversion takes one spin's atoms to the other's, which makes the two spins' bands the same at every k-point. Of the orders that were searched, the best altermagnet lies 0.6 meV per Gd higher. That compares the best order of each sort on the structure and k-points of the search's rougher runs, and so leaves out what each gains by relaxing.", "The remaining notes are on the crystal's structure and ground state.", "The magnetic order is undecided, since the lowest states are too close to rank with confidence."]}}